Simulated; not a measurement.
{"material": "amorphous Zr₄₄Hf₂₅Ti₂₅Ta₆ oxide", "nominal_atomic_percent": {"Hf": 8.25, "O": 67.0, "Ta": 1.98, "Ti": 8.25, "Zr": 14.52}, "how_its_cells_were_made": "The learned potential PET-MAD-S 1.6 cooled 6 melts of about 98 atoms (starting temperature 4100 to 4500 K) at 91 to 290 K/ps, with its pressure corrected to DFT's, to 45% of their starting temperature, and then to 300 K in a few ps. VASP, in r²SCAN+rVV10 without spin, then relaxed each glass's atoms and volume at 0 K. Springs kept the hot anions from pairing. So fast a quench leaves more disorder than a real glass has, and the composition may really crystallise or unmix.", "cell": "Number 3 of 6. One cell's values scatter about the glass's.", "atoms_in_the_cell": {"Hf": 8, "O": 65, "Ta": 2, "Ti": 8, "Zr": 14}, "structure": {"method": "A learned potential's quench, last relaxed in r²SCAN+rVV10 by our DFT code.", "cubic_cell_side_angstrom": 10.514, "positions_angstrom": {"Hf": [[6.48, 6.82, 4.33], [1.06, 10.08, 3.33], [10.46, 3.13, 8.23], [6.07, 3.08, 4.87], [10.41, 8.94, 9.79], [8.04, 7.24, 7.38], [9.29, 1.63, 0.25], [6.32, 4.0, 1.69]], "O": [[6.18, 1.75, 9.11], [3.21, 4.37, 5.41], [7.66, 5.72, 8.74], [3.98, 9.2, 5.87], [9.6, 2.96, 4.53], [5.84, 4.95, 5.36], [7.51, 2.36, 0.97], [2.68, 6.94, 6.57], [1.17, 8.74, 7.95], [10.01, 10.26, 0.89], [1.11, 7.28, 10.2], [5.08, 4.04, 7.99], [4.76, 3.33, 3.21], [0.54, 2.19, 9.95], [6.49, 8.59, 5.51], [0.18, 6.18, 6.29], [4.75, 10.14, 0.54], [8.96, 3.8, 9.86], [7.79, 0.16, 10.09], [4.37, 6.76, 4.77], [5.79, 0.12, 6.9], [6.95, 1.15, 4.49], [2.99, 2.84, 8.47], [6.68, 2.57, 6.76], [8.94, 4.06, 7.09], [4.49, 0.52, 3.12], [4.11, 8.26, 8.74], [2.84, 9.07, 3.49], [1.72, 10.12, 10.06], [5.15, 2.19, 1.19], [8.76, 1.99, 8.55], [9.02, 0.73, 6.2], [1.35, 0.89, 4.96], [0.44, 4.96, 8.92], [4.13, 1.94, 5.63], [7.01, 8.86, 8.18], [8.1, 6.31, 5.57], [8.96, 7.85, 0.42], [7.42, 3.64, 3.47], [10.03, 5.42, 4.0], [9.67, 7.24, 8.6], [2.32, 3.0, 3.45], [7.08, 10.32, 1.99], [8.17, 7.68, 3.4], [8.03, 5.09, 1.35], [1.09, 1.22, 7.72], [2.21, 0.57, 2.05], [3.72, 0.4, 8.77], [5.62, 5.74, 2.74], [5.47, 8.57, 3.22], [3.19, 8.24, 1.04], [0.11, 5.36, 1.34], [9.54, 10.05, 8.4], [9.52, 10.36, 3.62], [5.75, 6.87, 7.16], [9.26, 8.54, 6.24], [3.09, 5.25, 1.4], [0.25, 8.22, 2.65], [2.83, 2.59, 0.45], [0.92, 3.47, 6.33], [5.64, 4.49, 10.38], [9.95, 2.35, 1.98], [2.15, 6.52, 3.64], [1.01, 8.75, 5.11], [3.08, 5.64, 8.63]], "Ta": [[5.25, 8.69, 7.31], [3.44, 2.01, 2.14]], "Ti": [[8.82, 1.3, 4.53], [4.21, 9.31, 2.22], [2.8, 7.83, 4.96], [2.29, 2.57, 5.24], [10.0, 4.52, 5.68], [2.08, 1.35, 9.29], [6.4, 0.84, 0.63], [3.41, 9.37, 9.99]], "Zr": [[0.26, 10.02, 6.7], [3.73, 4.28, 9.92], [9.36, 4.11, 2.58], [7.67, 0.43, 8.0], [3.76, 5.18, 3.49], [8.65, 9.07, 1.97], [4.73, 1.91, 7.69], [9.33, 5.79, 10.19], [4.23, 5.5, 6.77], [7.27, 3.72, 8.53], [9.86, 7.41, 4.65], [1.59, 6.7, 1.59], [5.53, 10.21, 4.72], [1.26, 6.65, 8.06]]}}, "density": {"method": "The volume that VASP's r²SCAN+rVV10 gave after the learned potential's quench.", "known_error": "It was 4% from the measured density (root mean square) in 45 oxide glasses and dense films.", "g_per_cm3": 6.41}, "thermal_conductivity": {"method": "Calculated by the harmonic theory of Allen and Feldman, in r²SCAN+rVV10 without spin, by our plane-wave PAW DFT code. That relaxed the cell's atoms again at its volume, to 0.003 eV/Å, and found its force constants by perturbation theory, at 500 eV and Γ. They were interpolated to 4×4×4 wavevectors, with the long-ranged forces of the Born charges. A mode's diffusivity sums its couplings to the others by the heat flux, and we gave that sum's delta function a Gaussian's standard deviation of 1.2 meV, which is four spacings of the lower half of the modes. The modes have Bose–Einstein statistics, and the structure is frozen at every temperature. Anharmonicity, the long free paths of sound waves, any electrons' heat and a film's interfaces are left out.", "known_error": "It usually reads low, and it failed its check on films. For about 55 bulk oxide glasses at room temperature, it gave a median 0.8 of the measured value, and 0.65 to 1.1 for eight in ten. About a quarter of those were measured as diffusivities, which we multiplied by our own heat capacities. For 19 oxide and nitride films the median was 0.8 too, but that range was 0.5 to 1.6, and it predicted the changes between one laboratory's films no better than assuming none. In–Zn and In–Ga–Zn oxides read 0.45 to 0.75, and no oxide of Hf or Zr could be checked. Other temperatures are nearly unchecked, and the cold values can be much lower still, as Si₃N₄'s was at 100 K.", "at_300_k_w_per_m_k": 0.947, "along_x_y_and_z_at_300_k_w_per_m_k": [0.956, 0.961, 0.925], "by_temperature_w_per_m_k": {"100 K": 0.426, "150 K": 0.621, "200 K": 0.767, "250 K": 0.873, "300 K": 0.947, "400 K": 1.04, "500 K": 1.09, "600 K": 1.12}}, "dielectric_response": {"method": "Perturbation theory in r²SCAN+rVV10 by our DFT code, on a shifted 2×2×2 mesh, with the ions' part from the harmonic modes at Γ. One soft mode can dominate that part in a cell.", "known_error": "These weren't themselves checked against measurements. In 356 oxide cells both constants were a median 2% above those of a method in VASP, whose static constant erred by about 25% against measured oxides. That one was 1.6 to 1.8 times too high for five of nine films with much La or Zr, and only 0.4 to 0.6 of the four highest measured constants, those of Nb₂O₅, SrTa₂O₆, LaLuO₃ and a bismuth borate.", "electronic_dielectric_constant": 4.89, "static_dielectric_constant": 23.4, "mean_born_charges_e": {"Hf": 5.18, "O": -2.58, "Ta": 6.06, "Ti": 5.05, "Zr": 5.29}}, "notes_on_the_results": {"remarks": ["1 of the 6 melts showed Bragg peaks at first, and ended amorphous only when cooled again, faster."]}, "run_times": ["r²SCAN+rVV10 relaxation, perturbation theory with a field and Allen–Feldman sums in our DFT code (97 atoms): 568 s on 16 vCPUs (AMD EPYC)."]}